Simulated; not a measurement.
{"film": "amorphous Ga₂O₃", "defect": "an oxygen vacancy", "series": "Oxygen vacancies in amorphous Ga₂O₃, from site to site", "method": "Plane-wave PAW DFT in our DFT code, at the one k-point (¼, ¼, ¼) and at the film's own fixed lattice. r²SCAN found the structures, with the middle of a smooth cutoff at 330 eV in the searches and then at 540 eV. HSE06, DD-PBE0 and HISS are single points at those structures, at 510 eV. DD-PBE0 has 1/ε∞ = 0.307 of exact exchange, by the film's calculated ε∞, and HISS is a double range-separated hybrid. An even number of electrons was relaxed without spin, and then tested for a lower magnetic state in r²SCAN, but in the hybrids only at saddles with a narrow gap. \"HSE06, relaxed\" is no single point, but has each structure converged again in HSE06. At each charge DFT relaxed starting structures about the site, and for a full shell that stayed there a learned potential proposed more. The lowest form at the site was taken, which needn't be the lowest in the cell. Where hops were searched, it then settled, step by step, into any lower minimum that it reaches with its electrons kept, either over less than 0.2 eV or, if that minimum is no hop away, by a way no higher than its lowest hop. Values are for the settled form unless they say otherwise. A vacancy lies at that O site of the perfect film which is left over when all O are matched to those by the least movement, so it can move while trapped electrons stay on some of the same metals. An ionised one often settles at another site, and its main level then includes that move. Annealing, which wasn't done, would let an ionised one find lower sites and the glass close up further about it, and so raise its levels. A formation energy has the Fermi level at the conduction edge, counts O from ½O₂ and H from ½H₂ at rest, and has Kumagai and Oba's correction for a charge's images. A level (q/q′) is the Fermi level at which those charges tie. Levels are counted from the same method's conduction edge in the perfect cell, with its atoms at rest, so a negative one is in the gap and a positive one in the band. That edge is at Γ, from a 2×2×2 mesh. Electrons that spread over more than a quarter of the atoms are the band's, and give no value. Atoms' shares and charges, lengths and harmonic wavenumbers are r²SCAN's. A free energy adds the ideal gas and three modes for each atom that comes or goes, and no other change in the film's vibrations or edges. To see whether the glass itself had relaxed, each full shell's form was undone, with any missing O put back in the best of up to 25 holes. A form one hop away wasn't, and may include such a gain. It's the end of one of the lowest few hops, and others may end lower. In, Ga and Zn count as bonded to O within 2.65, 2.35 and 2.5 Å, and to H within 2.45, 2.2 and 2.25. A bond to O is broken or made if it passes that by 0.15 Å on both sides. Coordinates are in Å from the O, the vacant site, the H or the middle of two H.", "film's_making": "The film is modelled by 8 cubic, periodic and stoichiometric cells of 180 atoms, with no surface and no hydrogen of their own. A learned potential cooled each from a melt, at 10 K/ps from 1,900 to 700 K, at no pressure. r²SCAN relaxed the cells to zero pressure, though a cube keeps a shear stress of about 1 GPa, and aged them: it put a vacancy (neutral, and +2) or a proton at each O, or a hydride beside each metal atom, relaxed, undid that and relaxed again, and kept any form that was over 0.04 eV lower with no O–O or metal–metal bond. A wider search can still find lower ones. A sputtered or ALD film isn't made so, and its structure may differ.", "known_errors": "At 34 sites r²SCAN's search was repeated with twice the effort and another seed. Of their 60 forms, 49 kept their energy within 0.05 eV. Seven came out lower, by up to 0.4 eV (about 30% of r²SCAN's gap), and four higher, by up to 0.75. Forms in five compositions were relaxed again in cells eight times as large, in r²SCAN at the lower cutoff and with no new search. Some bare vacancies then gave their electrons to the band, and fell by 0.4 to 1.5 eV (30% of r²SCAN's gap or more), so the small cell can hold forms that a film wouldn't. They were all three neutral ones whose filled level lay within 0.3 eV of the conduction edge, three of 13 from there to 0.7, and seven of nine at +1 within 0.6, but none of 13 deeper forms. With electrons kept at the defect, 39 levels moved by 0.05 eV (root mean square; 4% of that gap), and 81 formation energies by 0.06, but 20 others, in which more than five atoms move over 0.5 Å, by 0.18 (15%). At the same structures, 16 r²SCAN levels differed in VASP by 0.04 eV, and 40 formation energies by 0.07 (root mean squares; 3 and 5% of the gap). From each method's conduction edge, 29 levels lay on average 0.57 eV higher in r²SCAN than in the RPA with G₀W₀'s edge, and 0.40 higher in HSE06 (19 and 14% of G₀W₀'s gap). DD-PBE0's and HISS's differed from the RPA's by 2 and 5% of it (root mean squares), though their gaps are 17% wider. Where the ionised vacancy barely stays at its site, how far it settles depends on the search. ", "lab_check": "We found no measured thermodynamic level or formation energy of this defect in an amorphous film, so those and their trends with composition are unchecked. In crystalline ZnO, each method makes the vacancy deep, with no stable +1 charge, as is observed. Its filled level's depth there was 32% (1.0 eV) less than its absorption peak's energy in HSE06, which misses our bar of 0.8 eV, and 9 to 11% less in DD-PBE0 and HISS. With no bar set, 53 neutral vacancies' filled levels in amorphous InGaZnO₄ were compared with the mean optical depths of states in two sorts of transistor, which were put down to vacancies only by comparison with DFT. On average HSE06's were 17 and 31% too shallow, DD-PBE0's 36 and 13% too deep, and HISS's within 15%. HSE06's gap of amorphous InGaZnO₄ is 21% under measured ones, and DD-PBE0's and HISS's are 8 to 9% over.", "cell": {"atoms": "Ga72 O108", "side_Å": 12.95, "film's_density_g/cm³": 5.26}, "site": "cell 1, site 80 (Ga3), an O that was chosen at random, apart from its cell's others", "that_O_in_the_perfect_film": {"its_metals_(and_how_many_O_each_has)": "Ga at 1.83 Å (4 O), Ga at 1.93 Å (5 O), Ga at 1.95 Å (5 O)", "Bader_charge_e": -1.32, "electron's_potential_energy_over_the_mean_at_O_eV": -0.22, "atoms_within_3.5_Å_xyz": "O 0.00 0.00 0.00; Ga 0.93 0.47 -1.50; Ga 0.38 -1.64 0.93; Ga -1.95 0.06 -0.12; O 2.33 -1.02 0.66; O -1.43 -2.20 0.58; O -1.95 -0.69 -1.82; O -2.20 0.06 1.73; O 0.09 -1.15 2.73; O 0.78 -0.89 -2.74; O -2.18 1.95 -0.58; O 0.09 1.99 -2.23; Ga -0.78 0.72 2.80; O 1.09 1.25 2.70; Ga 2.49 0.17 2.10; O 2.70 0.71 -1.73; Ga -0.81 -1.76 -2.73"}, "cell's_gap_eV": {"r²SCAN": 2.5, "HSE06": 3.66, "DD-PBE0": 4.97, "HISS": 4.72, "HSE06, relaxed": 3.69}, "calculated_static_permittivity_in_the_correction": 11.1, "charges": [{"charge": "+2", "starting_structures": "29, of which 3 went to another place or bonding", "has_settled_at_another_O_site": {"its_metals_(and_how_many_O_each_has)": "Ga at 1.81 Å (4 O), Ga at 1.86 Å (5 O), Ga at 1.94 Å (5 O)", "Bader_charge_e": -1.34, "electron's_potential_energy_over_the_mean_at_O_eV": 0.01}, "from_the_chosen_site_Å": 2.76, "film's_change": {"furthest_move": "O by 2.27 Å", "move_over_0.5_Å": "8 O and 5 Ga", "bonds_broken": "9 Ga–O", "bonds_made": "10 Ga–O"}, "atoms_within_3.5_Å_xyz": "Ga 0.10 0.79 1.75; O -1.65 0.60 1.15; Ga -2.04 0.43 -0.69; O 1.82 0.32 1.29; O -0.86 1.59 -1.57; O 0.40 -1.41 2.36; O 0.62 -1.07 -2.50; O -2.11 -1.24 -1.50; Ga 0.24 2.81 -0.61; O 0.65 -2.80 -0.48; O -0.04 2.65 1.24; Ga 2.85 0.77 -0.15; Ga 0.11 -2.92 1.31; O 2.04 2.38 -0.71; Ga 2.01 -2.07 -1.46; O 3.09 -0.60 -1.33", "formation_energy_eV": {"r²SCAN": 4.13, "HSE06": 4.43, "DD-PBE0": 5.63, "HISS": 5.58, "HSE06, relaxed": 4.45}, "of_which_the_images'_correction_in_r²SCAN_eV": 0.42, "formation_energy_at_the_chosen_site,_before_it_settles_eV": {"r²SCAN": 5.04, "HSE06": 5.42, "DD-PBE0": 6.65, "HISS": 6.69, "HSE06, relaxed": 5.46}}, {"charge": "+1", "starting_structures": "7, of which 2 gave electrons to the conduction band", "trapped_electrons": {"of_the_highest_filled_level": "Ga with 3 O has 39% (and gains 0.55 e), Ga with 5 O has 6% (and gains 0.09 e)", "closest_of_those_metals": "Ga–Ga at 3.20 Å, against 3.22 in the perfect film"}, "film's_change": {"furthest_move": "O by 0.98 Å", "move_over_0.5_Å": "3 O and 2 Ga", "bonds_broken": "2 Ga–O", "bonds_made": "4 Ga–O"}, "trapped_electrons'_Kohn–Sham_level_eV": {"r²SCAN": -1.29, "HSE06": -1.91, "DD-PBE0": -3.06, "HISS": -2.58, "HSE06, relaxed": -1.96}, "formation_energy_eV": {"r²SCAN": 5.41, "HSE06": 5.59, "DD-PBE0": 6.28, "HISS": 6.48, "HSE06, relaxed": 5.61}, "of_which_the_images'_correction_in_r²SCAN_eV": 0.07}, {"charge": "0", "starting_structures": "34, of which 5 gave electrons to the conduction band", "trapped_electrons": {"of_the_highest_filled_level": "Ga with 3 O has 21% (and gains 0.65 e), Ga with 3 O has 19% (and gains 0.64 e)", "closest_of_those_metals": "Ga–Ga at 2.45 Å, against 3.22 in the perfect film"}, "film's_change": {"furthest_move": "Ga by 1.47 Å", "move_over_0.5_Å": "3 Ga and 1 O", "bonds_broken": "6 Ga–O", "bonds_made": "4 Ga–O"}, "atoms_within_3.5_Å_xyz": "Ga -1.23 0.25 -0.21; Ga 0.90 0.47 -1.40; O -1.88 0.05 1.53; O -1.97 -0.76 -1.59; O 2.66 -0.90 0.37; O -1.38 -2.48 0.76; Ga -0.72 0.95 2.70; O 0.77 -0.89 -2.71; O -2.14 1.95 -0.63; O 1.12 1.24 2.59; O 0.12 1.99 -2.38; Ga 2.49 0.12 1.93; O 0.31 -1.33 2.87; Ga -0.84 -1.69 -2.67; O 2.66 0.70 -1.82; Ga 0.13 -2.80 1.81", "trapped_electrons'_Kohn–Sham_level_eV": {"r²SCAN": -2.25, "HSE06": -3.05, "DD-PBE0": -4.23, "HISS": -3.81, "HSE06, relaxed": -3.06}, "formation_energy_eV": {"r²SCAN": 4.51, "HSE06": 4.29, "DD-PBE0": 4.38, "HISS": 4.58, "HSE06, relaxed": 4.29}, "a_lower_form_one_hop_away": {"hop": "the vacancy moves", "barrier_in_r²SCAN_eV": 1.13, "formation_energy_eV": {"r²SCAN": 4.36, "HSE06": 4.18, "DD-PBE0": 4.3, "HISS": 4.62, "HSE06, relaxed": 4.18}}}], "level_(+2/0)_from_the_conduction_edge_eV": {"r²SCAN": 0.19, "HSE06": -0.07, "DD-PBE0": -0.62, "HISS": -0.5, "HSE06, relaxed": -0.08}, "that_level_with_the_lower_forms_one_hop_away_eV": {"r²SCAN": 0.12, "HSE06": -0.12, "DD-PBE0": -0.66, "HISS": -0.48, "HSE06, relaxed": -0.13}, "stable_charge_at_the_conduction_edge,_before_any_hop": {"r²SCAN": "+2", "HSE06": "0", "DD-PBE0": "0", "HISS": "0", "HSE06, relaxed": "0"}, "those_methods_agree_on_it": false, "levels_with_every_charge_at_the_chosen_site_eV": {"(+2/0)": {"r²SCAN": -0.27, "HSE06": -0.56, "DD-PBE0": -1.14, "HISS": -1.05, "HSE06, relaxed": -0.58}, "(+2/+1)": {"r²SCAN": 0.36, "HSE06": 0.17, "DD-PBE0": -0.37, "HISS": -0.22, "HSE06, relaxed": 0.15}, "(+1/0)": {"r²SCAN": -0.9, "HSE06": -1.3, "DD-PBE0": -1.9, "HISS": -1.89, "HSE06, relaxed": -1.32}}, "correlation_energy_U_there,_the_second_electron's_level_less_the_first's_eV": {"r²SCAN": -1.26, "HSE06": -1.47, "DD-PBE0": -1.53, "HISS": -1.68, "HSE06, relaxed": -1.48}, "notes": ["At charge +2, the film doesn't go back once the defect is undone, but in r²SCAN stays 0.53 eV over where it began.", "At charge 0, the film doesn't go back once the defect is undone, but in r²SCAN stays 0.82 eV over where it began."], "note_on_the_runs": "A run of rough relaxations has up to four, with the time of all and the steps of the longest.", "run_times": ["rough r²SCAN relaxations of a search, in our DFT code, 25 runs (179 to 180 atoms): 8 to 28 s each on one H200.", "relaxations with a learned potential, and not DFT, 2 runs (179 atoms): 8 to 9 s each on one shared H100.", "rough r²SCAN relaxations of a search, in our DFT code, 18 runs (180 atoms): 414 to 848 s each on 8 vCPUs (AMD EPYC, Intel Xeon).", "r²SCAN relaxation and single point, in our DFT code, 3 runs (179 to 180 atoms): 256 to 516 s each on 8 vCPUs (AMD EPYC, Intel Xeon).", "single points in HSE06, DD-PBE0, HISS, with the search for lower states, in our DFT code, 2 runs (179 atoms): 52 to 94 s each on one H100.", "HSE06 relaxation and single point, in our DFT code, 2 runs (179 atoms): 27 to 49 s each on one H100.", "rough r²SCAN relaxations of a search, in our DFT code, 11 runs (179 to 180 atoms): 151 to 3,030 s each on 4 vCPUs (AMD EPYC, Intel Xeon).", "r²SCAN relaxation and single point, in our DFT code, 4 runs (179 to 180 atoms): 11 to 22 s each on one H200.", "single points in HSE06, DD-PBE0, HISS, with the search for lower states, in our DFT code, 3 runs (179 to 180 atoms): 35 to 41 s each on one H200.", "HSE06 relaxation and single point, in our DFT code, 3 runs (179 to 180 atoms): 20 to 28 s each on one H200.", "the molecule O₂ in each method, in our DFT code (2 atoms): 46 s on one H200.", "r²SCAN force constants by finite differences, in our DFT code (180 atoms): 11 s on one H200.", "single points in r²SCAN, HSE06, DD-PBE0, HISS, with the search for lower states, in our DFT code (180 atoms): 126 s on one H200.", "single points in HSE06, with the search for lower states, in our DFT code (180 atoms): 99 s on one H200."]}